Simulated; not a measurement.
{"material": "Cr(110) on Nb₂C(0001) (anti-CdI₂ structure)", "family": "metal films on conducting carbides and nitrides", "design": {"metal": "Cr(110)", "substrate": "Nb2C(0001)"}, "interface": "Cr(110) on Nb₂C(0001) (anti-CdI₂ structure)", "metal_structure": "bcc", "model": "A clean film on a clean face, at 0 K. It is strained to a common cell with at least six of its atoms to a layer, and never to a smaller one or a multiple of that, even where the two lattices match, so it usually meets the face at many different sites. The work of adhesion is the work to part them, or twice the metal's surface energy if that is less. The contact angle follows from it by the Young–Dupré equation.", "method": "r²SCAN+rVV10 with PAW at 450 eV, in our DFT code. The learned potential PET-MAD searched for the face's reconstruction and the film's placing, and DFT relaxed the lowest that it found, with the ceramic's lower half held and the film's outer layers rigid. There is no dipole correction. Each material's crystal and surface energy, and an insulator's band edges, were calculated once beforehand, and aren't among this design's timed runs.", "check_against_measurements": {"summary": "The work of adhesion was compared with published wetting, mostly read at second hand (Samsonov 1980, Xiao 1996, Nicholas 1998, Frage 2002, and others). Nearly all is of liquid drops, whose works were divided by 0.78, the median ratio of the liquids' measured tensions to the calculated surface energies. Only six pairs on these crystals were scored, too few for a verdict. Changes between Ag, Cu, Co and Ni on TiN were 0.89 J/m² off, against 1.68 for predicting none. The one change of substrate was 2.7 J/m² off, against a single doubtful angle for Co on ZrN, so the least change is supported only for a change of metal. On TiN and TiC, Ag, Cu, Co and Sn came out 0.5 to 1.2 J/m² too high. Pairs that reacted in the laboratory or were disputed were left out, though some are allowed here, such as Co on TiC. The angle was not scored, and the height is unchecked. Those six are all on the rock salt structure. Two that were found later, Cu on Mo₂C and Ag on Ti₂SnC, were missed by 0.1 and 0.2 J/m². The second was calculated to wet fully, so its value is just twice silver's surface energy. The other structures are unchecked, as are films of Sb, Bi and compounds.", "properties": {"work of adhesion": {"bar": "missed, with an error in a change of 1.30 J/m² where at most 0.45 was allowed, on 4 independent changes where 8 were needed", "least_change_taken_as_resolved": "1.5 J/m²"}}}, "known_limit": "The work to part is the strained film's, while the metal's surface energy is the unstrained one. The contact angle, the cap on the work of adhesion and any interface energy therefore mix the two, and may be biased where the strain changes the film's area by over 5%, as it does in this cell. The size of that bias wasn't calculated.", "warnings": ["This method makes chromium far too magnetic, with 2.4 to 2.8 μB inside test films and a lattice constant of 2.945 Å in our DFT code, and 2.7 μB and 2.950 Å for the crystal in VASP, against a measured 0.62 μB and 2.884 Å (as quoted by Harris-Lee et al. 2021, arXiv:2103.02532). Held nonmagnetic, in cells of other strains, its surface energy was a quarter higher, and its work to part about 0.1 J/m² higher on three oxides and 1.0 higher on one nitride. So its values needn't be real chromium's.", "The pair was screened for reactions by a potential with no spin, which can miss this metal's."], "work_of_adhesion_J_per_m2": 5.05, "work_to_part_J_per_m2": 5.05, "work_to_part_before_sides_relax_J_per_m2": 5.18, "work_to_part_by_PET_MAD_J_per_m2": 5.4, "given_back_as_sides_relax_J_per_m2": {"film": 0.07, "ceramic": 0.06}, "contact_angle_degrees": 52, "metal_surface_energy_J_per_m2": 3.13, "ceramic_surface_energy_mean_of_both_faces_J_per_m2": 2.88, "first_layer_above_highest_ceramic_atom_angstrom": 2.39, "first_layer_to_nearest_ceramic_atom": {"Cr–Nb": {"least_angstrom": 2.6, "mean_angstrom": 2.73, "film_atoms": 16, "film_atoms_near_the_least": 16, "near_means_within_angstrom": 0.35}, "Cr–C": {"least_angstrom": 3.67, "mean_angstrom": 3.83, "film_atoms": 16, "film_atoms_near_the_least": 16, "near_means_within_angstrom": 0.35}}, "in_the_top_angstrom_of_a_cell_of_the_bare_face": "1 Nb", "area_angstrom2": 93.1, "film_principal_strains": [0.0061, -0.0565], "angle_as_laid_between_film_shortest_in_plane_bond_and_face_shortest_repeat_degrees": 7.6, "k_mesh": [3, 2, 1], "crystals": ["Nb₂C is indexed in P-3m1, with a = 3.127 Å, c = 4.972 Å, as DFT relaxed it. It started from the Materials Project's entry mp-2318, which PET-MAD relaxed first."], "structure_relaxed_by_PET_MAD": {"cell_angstrom": [[-1.563, 8.124, 0.0], [-10.944, -2.708, 0.0], [0.0, 0.0, 26.816]], "elements": ["Nb", "Nb", "Nb", "Nb", "Nb", "Nb", "Nb", "Nb", "Nb", "Nb", "Nb", "C", "C", "C", "C", "C", "C", "C", "C", "C", "C", "C", "Nb", "Nb", "Nb", "Nb", "Nb", "Nb", "Nb", "Nb", "Nb", "Nb", "Nb", "Nb", "Nb", "Nb", "Nb", "Nb", "Nb", "Nb", "Nb", "Nb", "Nb", "Nb", "C", "C", "C", "C", "C", "C", "C", "C", "C", "C", "C", "Nb", "Nb", "Nb", "Nb", "Nb", "Nb", "Nb", "Nb", "Nb", "Nb", "Nb", "Cr", "Cr", "Cr", "Cr", "Cr", "Cr", "Cr", "Cr", "Cr", "Cr", "Cr", "Cr", "Cr", "Cr", "Cr", "Cr", "Cr", "Cr", "Cr", "Cr", "Cr", "Cr", "Cr", "Cr", "Cr", "Cr", "Cr", "Cr", "Cr", "Cr", "Cr", "Cr", "Cr", "Cr", "Cr", "Cr", "Cr", "Cr", "Cr", "Cr", "Cr", "Cr", "Cr", "Cr", "Cr", "Cr", "Cr", "Cr", "Cr", "Cr", "Cr", "Cr", "Cr", "Cr", "Cr", "Cr", "Cr", "Cr", "Cr", "Cr", "Cr", "Cr", "Cr", "Cr"], "positions_angstrom": [[-7.817, 0.903, 5.5], [-9.381, 3.611, 5.5], [-4.69, 0.903, 5.5], [-6.254, 3.611, 5.5], [-7.817, 6.319, 5.5], [-1.564, 0.903, 5.5], [-3.127, 3.611, 5.5], [-4.69, 6.319, 5.5], [-9.381, -1.805, 5.5], [-10.944, 0.903, 5.5], [-1.564, 6.319, 5.5], [-9.381, 0.0, 6.696], [-10.944, 2.708, 6.696], [-6.254, 0.0, 6.696], [-7.817, 2.708, 6.696], [-9.381, 5.416, 6.696], [-3.127, 0.0, 6.696], [-4.69, 2.708, 6.696], [-6.254, 5.416, 6.696], [-10.944, -2.708, 6.696], [-1.563, 2.708, 6.696], [-3.127, 5.416, 6.696], [-9.381, 1.805, 7.938], [-10.944, 4.513, 7.938], [-6.254, 1.805, 7.938], [-7.817, 4.513, 7.938], [-7.817, -0.903, 7.938], [-3.127, 1.805, 7.938], [-4.69, 4.513, 7.938], [-4.69, -0.903, 7.938], [-10.944, -0.903, 7.938], [-1.564, 4.513, 7.938], [-3.127, 7.221, 7.938], [-7.829, 0.897, 10.471], [-9.378, 3.606, 10.498], [-4.692, 0.916, 10.441], [-6.275, 3.602, 10.462], [-7.809, 6.313, 10.464], [-1.549, 0.938, 10.468], [-3.14, 3.636, 10.456], [-4.684, 6.334, 10.452], [-9.368, -1.794, 10.485], [-10.954, 0.924, 10.49], [-1.55, 6.344, 10.482], [-9.378, -0.006, 11.718], [-10.97, 2.735, 11.751], [-6.243, -0.012, 11.685], [-7.834, 2.684, 11.739], [-9.334, 5.416, 11.726], [-3.12, 0.023, 11.657], [-4.714, 2.708, 11.694], [-6.226, 5.426, 11.672], [-10.923, -2.684, 11.7], [-1.592, 2.733, 11.707], [-3.132, 5.455, 11.684], [-9.44, 1.762, 12.981], [-10.901, 4.579, 12.975], [-6.275, 1.753, 12.967], [-7.712, 4.505, 12.975], [-7.791, -0.903, 12.993], [-3.173, 1.806, 12.95], [-4.686, 4.511, 12.952], [-4.643, -0.878, 12.94], [-10.962, -0.88, 12.989], [-1.657, 4.524, 12.975], [-3.116, 7.291, 12.941], [-1.872, 1.948, 15.235], [-2.816, 5.903, 15.264], [-4.716, 1.34, 15.228], [-5.633, 5.388, 15.263], [-7.514, 0.751, 15.265], [-8.415, 4.753, 15.372], [-10.072, -0.004, 15.309], [-11.081, 3.903, 15.399], [-0.86, 4.304, 15.357], [-0.24, 0.159, 15.281], [-3.636, 3.681, 15.256], [-3.04, -0.431, 15.24], [-6.453, 3.178, 15.268], [-5.884, -1.044, 15.234], [-9.126, 2.454, 15.385], [-8.623, -1.793, 15.31], [-2.386, 3.977, 17.254], [-1.63, -0.088, 17.224], [-5.126, 3.355, 17.234], [-4.364, -0.706, 17.214], [-7.863, 2.692, 17.286], [-7.104, -1.354, 17.261], [-10.593, 1.954, 17.313], [-9.844, -2.092, 17.276], [-0.626, 2.276, 17.253], [-1.418, 6.35, 17.291], [-3.367, 1.63, 17.206], [-4.156, 5.691, 17.243], [-6.099, 1.008, 17.218], [-6.9, 5.071, 17.266], [-8.829, 0.304, 17.269], [-9.635, 4.379, 17.32], [-2.006, 1.983, 19.234], [-2.788, 6.045, 19.234], [-4.742, 1.306, 19.234], [-5.524, 5.368, 19.234], [-7.478, 0.629, 19.234], [-8.26, 4.691, 19.234], [-10.214, -0.048, 19.234], [-10.996, 4.014, 19.234], [-1.029, 4.352, 19.234], [-0.247, 0.29, 19.234], [-3.765, 3.675, 19.234], [-2.983, -0.387, 19.234], [-6.501, 2.998, 19.234], [-5.719, -1.064, 19.234], [-9.237, 2.321, 19.234], [-8.455, -1.741, 19.234], [-2.397, 4.014, 21.316], [-1.615, -0.048, 21.316], [-5.133, 3.337, 21.316], [-4.351, -0.725, 21.316], [-7.869, 2.66, 21.316], [-7.087, -1.402, 21.316], [-10.605, 1.983, 21.316], [-9.823, -2.079, 21.316], [-0.638, 2.321, 21.316], [-1.42, 6.383, 21.316], [-3.374, 1.644, 21.316], [-4.156, 5.706, 21.316], [-6.11, 0.967, 21.316], [-6.892, 5.029, 21.316], [-8.846, 0.29, 21.316], [-9.628, 4.352, 21.316]]}, "structure_relaxed_by_DFT": {"cell_angstrom": [[-1.563, 8.124, 0.0], [-10.944, -2.708, 0.0], [0.0, 0.0, 26.816]], "elements": ["Nb", "Nb", "Nb", "Nb", "Nb", "Nb", "Nb", "Nb", "Nb", "Nb", "Nb", "C", "C", "C", "C", "C", "C", "C", "C", "C", "C", "C", "Nb", "Nb", "Nb", "Nb", "Nb", "Nb", "Nb", "Nb", "Nb", "Nb", "Nb", "Nb", "Nb", "Nb", "Nb", "Nb", "Nb", "Nb", "Nb", "Nb", "Nb", "Nb", "C", "C", "C", "C", "C", "C", "C", "C", "C", "C", "C", "Nb", "Nb", "Nb", "Nb", "Nb", "Nb", "Nb", "Nb", "Nb", "Nb", "Nb", "Cr", "Cr", "Cr", "Cr", "Cr", "Cr", "Cr", "Cr", "Cr", "Cr", "Cr", "Cr", "Cr", "Cr", "Cr", "Cr", "Cr", "Cr", "Cr", "Cr", "Cr", "Cr", "Cr", "Cr", "Cr", "Cr", "Cr", "Cr", "Cr", "Cr", "Cr", "Cr", "Cr", "Cr", "Cr", "Cr", "Cr", "Cr", "Cr", "Cr", "Cr", "Cr", "Cr", "Cr", "Cr", "Cr", "Cr", "Cr", "Cr", "Cr", "Cr", "Cr", "Cr", "Cr", "Cr", "Cr", "Cr", "Cr", "Cr", "Cr", "Cr", "Cr", "Cr", "Cr"], "positions_angstrom": [[-7.817, 0.903, 5.5], [-9.381, 3.611, 5.5], [-4.69, 0.903, 5.5], [-6.254, 3.611, 5.5], [-7.817, 6.319, 5.5], [-1.564, 0.903, 5.5], [-3.127, 3.611, 5.5], [-4.69, 6.319, 5.5], [-9.381, -1.805, 5.5], [-10.944, 0.903, 5.5], [-1.564, 6.319, 5.5], [-9.381, 0.0, 6.696], [-10.944, 2.708, 6.696], [-6.254, 0.0, 6.696], [-7.817, 2.708, 6.696], [-9.381, 5.416, 6.696], [-3.127, 0.0, 6.696], [-4.69, 2.708, 6.696], [-6.254, 5.416, 6.696], [-10.944, -2.708, 6.696], [-1.563, 2.708, 6.696], [-3.127, 5.416, 6.696], [-9.381, 1.805, 7.938], [-10.944, 4.513, 7.938], [-6.254, 1.805, 7.938], [-7.817, 4.513, 7.938], [-7.817, -0.903, 7.938], [-3.127, 1.805, 7.938], [-4.69, 4.513, 7.938], [-4.69, -0.903, 7.938], [-10.944, -0.903, 7.938], [-1.564, 4.513, 7.938], [-3.127, 7.221, 7.938], [-7.828, 0.897, 10.441], [-9.389, 3.6, 10.478], [-4.689, 0.906, 10.418], [-6.276, 3.6, 10.441], [-7.817, 6.306, 10.449], [-1.552, 0.919, 10.436], [-3.134, 3.622, 10.436], [-4.69, 6.317, 10.434], [-9.372, -1.8, 10.462], [-10.954, 0.916, 10.464], [-1.556, 6.324, 10.454], [-9.377, -0.013, 11.685], [-10.964, 2.715, 11.726], [-6.243, -0.013, 11.647], [-7.829, 2.686, 11.701], [-9.356, 5.41, 11.699], [-3.116, 0.008, 11.624], [-4.717, 2.704, 11.65], [-6.234, 5.415, 11.656], [-10.933, -2.696, 11.659], [-1.586, 2.713, 11.672], [-3.137, 5.438, 11.662], [-9.404, 1.747, 12.949], [-10.94, 4.558, 12.944], [-6.268, 1.749, 12.907], [-7.746, 4.51, 12.938], [-7.782, -0.908, 12.94], [-3.173, 1.794, 12.901], [-4.698, 4.489, 12.906], [-4.644, -0.88, 12.899], [-10.97, -0.904, 12.931], [-1.647, 4.503, 12.944], [-3.121, 7.262, 12.893], [-1.904, 1.935, 15.276], [-2.788, 5.956, 15.301], [-4.734, 1.311, 15.255], [-5.594, 5.411, 15.317], [-7.51, 0.724, 15.313], [-8.359, 4.762, 15.456], [-10.118, -0.03, 15.364], [-11.036, 3.922, 15.459], [-0.917, 4.275, 15.432], [-0.238, 0.19, 15.327], [-3.678, 3.635, 15.294], [-3.024, -0.408, 15.267], [-6.482, 3.098, 15.297], [-5.86, -1.037, 15.276], [-9.179, 2.418, 15.453], [-8.576, -1.775, 15.364], [-2.388, 3.978, 17.434], [-1.624, -0.076, 17.417], [-5.127, 3.344, 17.41], [-4.37, -0.712, 17.412], [-7.858, 2.688, 17.465], [-7.11, -1.368, 17.454], [-10.592, 1.963, 17.496], [-9.839, -2.094, 17.462], [-0.626, 2.285, 17.452], [-1.433, 6.347, 17.463], [-3.368, 1.628, 17.408], [-4.165, 5.694, 17.411], [-6.111, 0.99, 17.414], [-6.905, 5.06, 17.44], [-8.84, 0.3, 17.458], [-9.644, 4.365, 17.5], [-2.01, 1.98, 19.544], [-2.791, 6.042, 19.544], [-4.746, 1.303, 19.544], [-5.527, 5.365, 19.544], [-7.482, 0.626, 19.544], [-8.263, 4.688, 19.544], [-10.218, -0.051, 19.544], [-10.999, 4.011, 19.544], [-1.032, 4.35, 19.545], [-0.251, 0.288, 19.545], [-3.768, 3.673, 19.545], [-2.987, -0.389, 19.545], [-6.504, 2.996, 19.545], [-5.723, -1.066, 19.545], [-9.24, 2.319, 19.545], [-8.459, -1.743, 19.545], [-2.4, 4.011, 21.627], [-1.619, -0.051, 21.627], [-5.136, 3.334, 21.627], [-4.355, -0.728, 21.627], [-7.872, 2.657, 21.627], [-7.091, -1.405, 21.627], [-10.609, 1.98, 21.627], [-9.827, -2.082, 21.627], [-0.641, 2.319, 21.627], [-1.423, 6.381, 21.627], [-3.378, 1.642, 21.627], [-4.159, 5.704, 21.627], [-6.114, 0.965, 21.627], [-6.895, 5.027, 21.627], [-8.85, 0.288, 21.627], [-9.631, 4.35, 21.627]]}, "run_times": ["search of a film's placings with PET-MAD (130 atoms): 39 s on 16 vCPUs (AMD EPYC).", "r²SCAN+rVV10 relaxation of a slab in our DFT code (130 atoms): 678 s on 60 vCPUs (AMD EPYC).", "r²SCAN+rVV10 relaxation of a slab in our DFT code, 5 runs (64 to 66 atoms): 76 to 272 s each on 16 vCPUs (AMD EPYC, Intel Xeon)."]}